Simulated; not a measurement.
{"formula": "CaWO4", "space_group": "I4_1/a", "property": "an insulator's onset of absorption, refractive index and limiting solar efficiency", "method": {"name": "an absorption spectrum, starting from the crystal as relaxed in r²SCAN", "program": "dft", "settings": {"gap": "G0W0", "wavelength": 589, "thickness": 500}, "run_in": "r²SCAN", "by_quantity": ["optical gap: r²SCAN with independent particles and G₀W₀'s gap, where absorption reaches 1 per μm", "band gap: G₀W₀ from r²SCAN", "birefringence: r²SCAN with independent particles and G₀W₀'s gap, at 589 nm; in size", "birefringence: r²SCAN with independent particles and G₀W₀'s gap, at long wavelengths; in size", "electronic permittivity: r²SCAN with independent particles and G₀W₀'s gap; a mean over directions", "refractive index: r²SCAN with independent particles and G₀W₀'s gap, at 589 nm; a mean over directions", "refractive index: r²SCAN with independent particles and G₀W₀'s gap, at long wavelengths; a mean over directions"], "in_general": "Direct transitions are summed as independent particles, usually on r²SCAN's bands, and all are moved by one shift, to the chosen method's least direct gap. Excitons, local fields, phonons and spin–orbit coupling are left out. Abbe numbers are typically a quarter too high, and absorption near the edge is often only half the measured. The DFT code gives the shifted dielectric function and the gap's transitions, from few k-points, since it interpolates by k·p theory. Our own scripts work out the absorption, indices, Kane energy and a film's limiting efficiency under NREL's ASTM G173 spectrum.", "caveats": ["A shift to G₀W₀'s gap, with no excitons to draw the absorption back down, tends to make the index and its dispersion too low, most where the gap is wide."]}, "notes": ["If p, d or f levels of W form a band edge, spin–orbit coupling mixes them, which can brighten a weak or forbidden transition, though not one that parity forbids, and can shrink the spread between polarisations.", "A shift to G₀W₀'s gap, with no excitons to draw the absorption back down, tends to make the index and its dispersion too low, most where the gap is wide. Our tests of the index and the Abbe number were with HSE06's gap."], "structure": {"origin_choice": 2, "cell": {"a": 5.241, "c": 11.345}, "sites": [["Ca", "4a", 0, 0.25, 0.125], ["W", "4b", 0, 0.25, 0.625], ["O", "16f", 0.1539, 0.0086, 0.7109]], "relaxed_in": "r²SCAN", "starting_structure": "a measured one from the Crystallography Open Database"}, "values": {"photon_energy_at_which_absorption_reaches_1_per_μm_in_eV": 6.73, "height_of_the_onset_of_absorption_above_the_band_gap_in_eV": 0.17, "Kane_energy_of_the_transition_across_the_least_direct_gap_in_eV": 0.0, "spread_of_the_onset_of_absorption_between_polarisations_in_eV": 0.17, "absorption_coefficient_at_589_nm_in_per_μm": 0, "limiting_solar_efficiency_of_a_film_500_nm_thick_in_%": 0, "refractive_index_at_589_nm": 1.95, "refractive_index_at_589_nm_if_that_lies_below_the_direct_gap": 1.95, "long-wave_refractive_index_by_independent_particles": 1.92, "electronic_permittivity_by_independent_particles": 3.69, "birefringence_at_589_nm": 0.042, "birefringence_at_589_nm_if_that_lies_below_the_direct_gap": 0.042, "long-wave_birefringence_by_independent_particles": 0.04, "Abbe_number": 48.2, "band_gap_by_G₀W₀_to_which_the_spectrum_is_moved_in_eV": 6.56}, "notes_on_the_results": {"notes": ["Optical spectrum by independent particles, in the DFT code with r²SCAN, without excitons, local fields, phonons or spin–orbit coupling. Every transition is moved up by 1.96 eV, which makes the least direct gap the same as in G₀W₀ from r²SCAN, 6.56 eV. That is also its band gap.", "The transition across r²SCAN's least direct gap, at Γ, is forbidden or nearly so: its Kane energy 2|p|²/m is under 0.01 eV. The first one at that point whose mean Kane energy is 1 eV or more lies 0.73 eV higher.", "Averaged over polarisations, absorption reaches 1 per μm (10⁴ cm⁻¹) at 6.73 eV, which is 0.17 eV above the band gap of 6.56 eV, and 10 per μm at 7.01 eV. At 589 nm (2.10 eV) there is none.", "Some polarisation reaches 1 per μm at 6.70 eV, and at 6.87 eV all of them do, a spread of 0.17 eV. By axis, it is first reached at 6.70 eV across c and 6.87 eV along c.", "Up to 14 eV, the mean ε₂ has peaks of 6.6 at 7.7 eV, 6.0 at 10.5 eV and 6.5 at 11.4 eV.", "With the ions held, the mean permittivity is 3.69 in the static limit, for a long-wave index of 1.92 and a birefringence of 0.040. At 589 nm the mean refractive index is 1.95 (1.96 across c and 1.92 along c), with a birefringence of 0.042. The mean index rises by 0.0197 from 656 to 486 nm, for an Abbe number of 48.2.", "So wide a gap takes little sunlight: a film 500 nm thick would have a limiting efficiency of 0.0%."]}, "run_times": {"this_calculation": ["G₀W₀@r²SCAN quasiparticle energies with their ground state, 4 runs (12 atoms): from 68 s (16 k-points, 402 bands, 100 eV screening cutoff) to 3.5 min (16 k-points, 443 bands, 105 eV screening cutoff) on 4 vCPUs (Intel Xeon), summing to 10 min.", "G₀W₀@r²SCAN quasiparticle energies with their ground state, 2 runs (12 atoms, 16 k-points): 8.5 min (812 bands, 165 eV screening cutoff) and 14 min (1,545 bands, 260 eV screening cutoff) on 16 vCPUs (Intel Xeon).", "r²SCAN single point with band energies (12 atoms, 75 k-points, bands at 5 k-points): 11 s on 4 vCPUs (Intel Xeon).", "r²SCAN single point with independent-particle optics, 2 runs (12 atoms, 128 k-points): 14 s (1 k-point for the optics, 43 empty bands) and 1.8 min (55 empty bands) on 4 vCPUs (Intel Xeon).", "Together these used 6.7 vCPU-hours."]}}